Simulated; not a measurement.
{"formula": "La4Si2O7Se3", "space_group": "I4_1/amd", "property": "refractive index and optical absorption", "method": {"name": "r²SCAN by independent particles, moved to HSE06's gap, without excitons, local fields, phonons or spin–orbit coupling", "program": "dft", "known_error": "In our tests on 54 crystals with direct gaps over 1.2 eV, it missed the refractive index measured below the gap by 3% on average, while Abbe numbers were about a quarter too high, and absorption near the edge was often only half the measured."}, "notes": ["r²SCAN misplaces the f levels of La, so the transitions from or to them are unreliable.", "The onsets share the error of HSE06's gap. In our tests on 150 semiconductors to which it gave 1 to 4 eV, HSE06 missed the measured gap by 0.3 eV on average, and was up to about 1 eV too narrow in ionic ones.", "The remaining notes are on the crystal's structure and ground state.", "The gap in r²SCAN is typically 20 to 30% too narrow, by our tests."], "values": {"refractive_index_at_long_wavelengths": 2.23, "electronic_permittivity": 4.98, "refractive_index_at_589_nm": 2.33, "refractive_index_at_589_nm_by_polarisation": {"across c": 2.33, "along c": 2.31}, "birefringence_at_long_wavelengths": 0.017, "birefringence_at_589_nm": 0.017, "abbe_number": 17, "onset_of_direct_absorption_at_1_per_μm_eV": 3.44, "onset_above_band_gap_eV": 0.11, "onset_of_direct_absorption_at_10_per_μm_eV": 3.98, "direct_absorption_at_589_nm_per_μm": 0, "efficiency_of_an_ideal_solar_cell_0.5_μm_thick_by_direct_absorption_percent": 1.4}, "structure": {"origin_choice": 2, "cell": {"a": 12.307, "c": 14.75}, "sites": [["La", "16g", 0.1719, 0.4219, 0.875], ["La", "16h", 0, 0.0094, 0.3343], ["Si", "16h", 0, 0.1266, 0.0944], ["O", "8e", 0, 0.25, 0.1376], ["O", "16h", 0, 0.0274, 0.1698], ["O", "32i", 0.1155, 0.1098, 0.0421], ["Se", "4a", 0, 0.75, 0.125], ["Se", "4b", 0, 0.25, 0.375], ["Se", "16f", 0.3529, 0, 0]], "relaxed_in": "r²SCAN", "starting_structure": "a calculated one from the Materials Project"}, "ground_state": {"method": "r²SCAN", "program": "dft", "energy_above_hull_meV_per_atom": 0, "magnetic_order": "none"}, "notes_on_the_results": {"notes": ["Every transition is moved up by 0.64 eV, which makes the least direct gap 3.37 eV, as in HSE06. The band gap in HSE06 is 3.33 eV, and without phonons nothing is absorbed between the two.", "The transition across r²SCAN's least direct gap, at Γ, is weak: its Kane energy 2|p|²/m is 0.51 eV, as a mean over polarisations (0.00 across c and 1.5 along c). That is summed over the 2 transitions within about 0.03 eV of the lowest. The first transition at that point whose mean Kane energy is 1 eV or more lies 0.95 eV higher.", "Some polarisation reaches 1 per μm at 3.39 eV, and at 3.59 eV all of them do, a spread of 0.20 eV. By axis, it is first reached at 3.59 eV across c and 3.39 eV along c.", "Up to 10 eV, the mean ε₂, smoothed by 0.1 eV, has peaks of 4.8 at 5.3 eV and 6.6 at 7.2 eV."]}, "run_times": {"this_property": ["HSE06 single point with band energies (64 atoms, 2×2×2 k-mesh, bands at 2 k-points): 76 s on 32 vCPUs (Intel Xeon).", "r²SCAN single point with independent-particle optics (64 atoms, 16 k-points, 697 bands, k·p interpolation between the k-points): 3.8 min on 16 vCPUs (AMD EPYC).", "r²SCAN single point with independent-particle optics (64 atoms, 16 k-points, 1 k-point for the optics, 300 empty bands): 68 s on 16 vCPUs (AMD EPYC).", "Together these used 2.0 vCPU-hours."]}}